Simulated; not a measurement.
{"formula": "SrAl2O4", "space_group": "P2_1", "property": "a calculation that gave no result", "of": {"calculation": "a search for hops corrected by DFT", "settings": {"ion": "O", "by": "vacancy", "directions": 1}}, "method": {"name": "a search for hops corrected by DFT, for the crystal as relaxed in r²SCAN", "program": "UPET 0.3.1, and the DFT code"}, "notes": ["The remaining notes are on the crystal's structure and ground state.", "The gap in r²SCAN is typically 20 to 30% too narrow, by our tests."], "structure": {"cell": {"a": 5.164, "b": 8.808, "c": 8.445, "beta": 93.5}, "sites": [["Sr", "2a", 0.199, 0, 0.0303], ["Sr", "2a", 0.2516, 0.9929, 0.4898], ["Al", "2a", 0.2, 0.323, 0.32], ["Al", "2a", 0.2222, 0.3247, 0.7082], ["Al", "2a", 0.2713, 0.6547, 0.2], ["Al", "2a", 0.2883, 0.662, 0.8099], ["O", "2a", 0.0623, 0.1985, 0.8287], ["O", "2a", 0.0979, 0.8276, 0.7941], ["O", "2a", 0.1016, 0.5093, 0.7322], ["O", "2a", 0.1181, 0.275, 0.5131], ["O", "2a", 0.3439, 0.5027, 0.3282], ["O", "2a", 0.3541, 0.6064, 0.0082], ["O", "2a", 0.4083, 0.1769, 0.2687], ["O", "2a", 0.4369, 0.8218, 0.2639]], "relaxed_in": "r²SCAN", "starting_structure": "a measured one from the Crystallography Open Database"}, "ground_state": {"method": "r²SCAN", "program": "dft", "energy_above_hull_meV_per_atom": 0, "magnetic_order": "none"}, "notes_on_the_results": {"notes": ["No barrier is given for O by vacancies, since DFT moves the vacancy's atoms so far from the learned potential's places that it may be another one. The search ran in the learned potential PET-OMat, in a supercell of 56 atoms that repeats every 9.6 Å, with the crystal's lattice held. The vacancy is made by removing O²⁻, against a uniform background charge. As the potential relaxes it in this supercell, without DFT, the vacancy is lowest at O7. It is 0.04 eV higher at O5, 0.05 eV higher at O6, 0.08 eV higher at O4 and 0.08 eV higher at O1. In r²SCAN, O6 is the lowest, and O1 is 0.81 eV higher, O4 is 0.81 eV higher, O5 is 1.13 eV higher, O3 is 1.16 eV higher, O7 is 1.49 eV higher, O8 is 1.55 eV higher and O2 is 1.58 eV higher. As DFT relaxed O5, an atom moved 0.9 Å, so its energy may be another form's. As DFT relaxed O6, an atom moved 1.3 Å, so its energy may be another form's. As DFT relaxed O1, an atom moved 0.9 Å, so its energy may be another form's. Energies are counted from the vacancy's lowest form, and the potential's values, in the same supercell, are in brackets. Those values and all of the potential's other figures below come from structures that the potential relaxed and DFT didn't. The potential's figures are counted from its own lowest form, which it puts 0.05 eV below the one that is lowest in r²SCAN. The vacancy's hops calculated in r²SCAN are one from O4 to O1, of 2.78 Å, with its saddle at 0.79 eV (2.15); one from O4 to O2, of 2.80 Å, at 0.98 eV (2.14); one from O6 to O2, of 2.92 Å, at 1.79 eV (2.37); one from O6 to O1, of 2.75 Å, at 1.92 eV (2.52). DFT's steps broke off before they had settled the saddle at 0.98 eV and the saddle at 1.79 eV, so each of those energies is only the last step's, and is no result. The potential's own energies, on structures that it relaxed and DFT didn't, give 2.52 eV in this supercell. DFT has no energy for the saddle that limits the path, so none of its figures counts as a value. Within one search, any second potential only recalculates the energies, with no atom moved, and its figures aren't given here."]}, "run_times": {"this_calculation": ["The learned potential PET-MAD, relaxations and nudged elastic bands for a vacancy's hops, then single points of the smaller cell in PET-OMat (55 atoms, at least 35 paths, minima and saddles relaxed again with 279 atoms): 4.4 h on 16 vCPUs (AMD EPYC).", "The learned potential PET-OMat, relaxations and nudged elastic bands for a vacancy's hops, then single points of the smaller cell in PET-MAD (55 atoms, at least 34 paths, minima and saddles relaxed again with 279 atoms): 3.4 h on 16 vCPUs (AMD EPYC).", "The learned potential PET-OMat, finite-difference Hessian to precondition DFT's steps, 12 runs (55 atoms): 34 to 51 s each on 4 vCPUs (AMD EPYC), summing to 8.7 min.", "r²SCAN single point, 111 runs (55 atoms, 1 k-point, charged cell): 7 to 47 s each on 4 vCPUs, summing to 29 min.", "Together these used 127 vCPU-hours."]}}